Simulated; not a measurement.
{"formula": "Cu2ZnGeSe4", "space_group": "I-4", "property": "Seebeck coefficient against doping and temperature", "of": {"carriers": "electrons"}, "method": {"name": "Boltzmann equation at a constant relaxation time, on r²SCAN's bands with spin–orbit coupling", "program": "The DFT code and BoltzTraP2 26.3.1", "known_error": "In our tests on 18 doped crystals with gaps under 1 eV in r²SCAN, it missed 76 measured coefficients by 24 μV/K in the median, and nine in ten by under 100."}, "notes": ["BoltzTraP2 interpolated the bands from 273 k-points that symmetry leaves distinct, and misses further points near the edges by about 1 meV.", "The undoped values hang on the gap, and the coefficient above all on the assumption that electrons and holes have the same relaxation time. At 300 K they hold only for a perfect crystal, since a real one's defects can outnumber so few carriers.", "Each mass is that of one parabolic band with as many electrons and the same conductivity or Seebeck coefficient. Those are of the electrons alone, and count the undoped crystal's own among them.", "The values without an axis are for grains of all orientations side by side.", "While one sign of carrier conducts, the coefficient depends on how the relaxation time changes with energy, and not on its length. The second set of values has scattering in proportion to the density of states, which in doped crystals missed measurements by more, nearly always falling short, and sometimes had the wrong sign.", "Doping only moves the Fermi level in the static crystal's bands, which is crude at 10²¹ per cm³. Phonon drag and polarons are left out, and whether the crystal can be so doped or so heated isn't calculated.", "The remaining notes are on the crystal's structure and ground state.", "r²SCAN puts Cu's and Ag's filled d levels too high, so such a compound's gap is typically 0.6 to 1.1 eV too narrow, and can close."], "caution": "Some of these results are doubtful; see the notes after them.", "structure": {"cell": {"a": 5.599, "c": 11.109}, "sites": [["Cu", "2a", 0, 0, 0], ["Cu", "2c", 0, 0.5, 0.25], ["Zn", "2b", 0, 0, 0.5], ["Ge", "2d", 0, 0.5, 0.75], ["Se", "8g", 0.2462, 0.2452, 0.1256]], "relaxed_in": "r²SCAN", "starting_structure": "a calculated one from the Open Quantum Materials Database"}, "values": {"net_doping_per_cm3": [1e+18, 1e+19, 1e+20, 1e+21], "seebeck_coefficient_microvolt_per_K": {"300 K": [-167, -89, -66, null], "600 K": [-246, -194, -121, null], "900 K": [-143, -216, -169, null]}, "seebeck_coefficient_with_scattering_by_density_of_states_microvolt_per_K": {"300 K": [-98, 18, 2, null], "600 K": [-169, -40, 34, null], "900 K": [-135, -93, 16, null]}, "seebeck_coefficient_by_axis_microvolt_per_K": {"a": {"300 K": [-168, -92, -69, null], "600 K": [-252, -201, -128, null], "900 K": [-159, -229, -180, null]}, "c": {"300 K": [-164, -84, -59, null], "600 K": [-233, -181, -105, null], "900 K": [-110, -186, -142, null]}}, "conductivity_over_relaxation_time_1e18_per_ohm_m_s": {"300 K": [0.32, 2.0, 9.6, null], "600 K": [0.3, 1.5, 8.7, null], "900 K": [0.98, 1.5, 7.5, null]}, "conductivity_over_relaxation_time_by_axis_1e18_per_ohm_m_s": {"a": {"300 K": [0.31, 2.0, 9.9, null], "600 K": [0.3, 1.5, 9.1, null], "900 K": [0.99, 1.5, 8.0, null]}, "c": {"300 K": [0.35, 2.1, 8.9, null], "600 K": [0.32, 1.5, 7.8, null], "900 K": [0.95, 1.4, 6.4, null]}}, "undoped_seebeck_coefficient_microvolt_per_K": {"300 K": -371, "600 K": -192, "900 K": -127}, "undoped_seebeck_coefficient_with_scattering_by_density_of_states_microvolt_per_K": {"300 K": -447, "600 K": -211, "900 K": -140}, "undoped_seebeck_coefficient_by_axis_microvolt_per_K": {"a": {"300 K": -383, "600 K": -200, "900 K": -143}, "c": {"300 K": -351, "600 K": -178, "900 K": -94}}, "undoped_conductivity_over_relaxation_time_1e18_per_ohm_m_s": {"300 K": 0.0047, "600 K": 0.2, "900 K": 0.94}, "undoped_conductivity_over_relaxation_time_by_axis_1e18_per_ohm_m_s": {"a": {"300 K": 0.0044, "600 K": 0.2, "900 K": 0.95}, "c": {"300 K": 0.0052, "600 K": 0.21, "900 K": 0.92}}, "undoped_carriers_of_each_sign_per_cm3": {"300 K": 1.2e+16, "600 K": 8.4e+17, "900 K": 6.6e+18}, "fermi_level_above_the_conduction_band_bottom_eV": {"300 K": [0.04, 0.16, 0.3, null], "600 K": [-0.02, 0.1, 0.27, null], "900 K": [-0.01, 0.04, 0.23, null]}, "conductivity_mass_in_electron_masses": {"300 K": [0.087, 0.14, 0.29, null], "600 K": [0.14, 0.19, 0.32, null], "900 K": [0.26, 0.27, 0.38, null]}, "seebeck_mass_in_electron_masses": {"300 K": [0.072, 0.15, 0.49, null], "600 K": [0.14, 0.21, 0.49, null], "900 K": [0.31, 0.34, 0.53, null]}, "highest_power_factor_over_relaxation_time_1e10_W_per_m_K2_s": {"300 K": 4.2, "600 K": 13, "900 K": 24}, "doping_at_that_power_factor_per_cm3": {"300 K": 9e+19, "600 K": 2e+20, "900 K": 3e+20}, "seebeck_coefficient_at_that_power_factor_microvolt_per_K": {"300 K": -69, "600 K": -102, "900 K": -120}, "with_a_coefficient_of_at_least_100_microvolt_per_K": {"highest_power_factor_over_relaxation_time_1e10_W_per_m_K2_s": {"300 K": 1.0}, "doping_at_that_power_factor_per_cm3": {"300 K": 4e+18}, "seebeck_coefficient_at_that_power_factor_microvolt_per_K": {"300 K": -100}}, "gap_of_these_bands_eV": 0.28}, "ground_state": {"method": "r²SCAN", "program": "dft", "energy_above_hull_meV_per_atom": 3, "magnetic_order": "none"}, "notes_on_the_results": {"notes": ["The undoped crystal's own electrons and holes change the coefficient by 10 μV/K or more up to 10¹⁸ per cm³ at 600 K and up to 10¹⁹ at 900 K, and the second set's often at heavier doping and lower temperature too. Those values hang on the gap, and on giving electrons and holes the same relaxation time. r²SCAN usually makes a gap too narrow. HSE06 gives these bands a gap of 0.99 eV.", "The bands have a gap of 0.28 eV, against a gap of 0.31 eV without spin–orbit coupling.", "Within 0.3 eV of their bottom, the conduction bands have minima at Γ (one valley) and at the zone-boundary point k = (0.5, 0.5, 0) (2 valleys, 0.20 eV higher). Here k is in the reciprocal axes of the conventional cell. Valleys with a barrier of under 15 meV between them count as one.", "A null Seebeck coefficient at one doping is where the Fermi level would lie over 0.5 eV beyond the gap, which wasn't calculated.", "The highest power factor is sought among the dopings of 10¹⁷ to 10²¹ per cm³ that give the coefficient the carriers' own sign, and leave the Fermi level within 0.5 eV of the gap. At 300 K its coefficient is under 100 μV/K in size, so the carriers' own conduction of heat would leave a poor thermoelectric."]}, "run_times": {"this_property": ["r²SCAN+SOC single point with band energies, 4 runs (8 atoms, 128 k-points): from 13 s (bands at 15 k-points) to 40 s (bands at 130 k-points) on 16 vCPUs (AMD EPYC), summing to 1.7 min.", "BoltzTraP2, band interpolation and Boltzmann transport (8 atoms, 10 bands, 273 irreducible k-points): 13 s on 4 vCPUs (Intel Xeon).", "BoltzTraP2, band interpolation and search for valleys (8 atoms, 10 bands, 273 irreducible k-points): 12 s on 4 vCPUs (Intel Xeon).", "Together these used 28 vCPU-minutes."]}}